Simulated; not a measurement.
{"formula": "Sr2Bi2S5", "space_group": "P-3m1", "property": "refractive index and optical absorption", "method": {"name": "r²SCAN+rVV10 by independent particles, moved to HSE06's gap, without excitons, local fields, phonons or spin–orbit coupling", "program": "dft", "known_error": "In our tests on 54 crystals with direct gaps over 1.2 eV, it missed the refractive index measured below the gap by 3% on average, while Abbe numbers were about a quarter too high, and absorption near the edge was often only half the measured."}, "notes": ["Local fields would lower the index and the absorption most for light polarised perpendicular to its layers. In our tests on four layered semiconductors, that index less the one within the layers was 0.2 to 0.6 too high, so a large birefringence may be half the real one, and a small one many times too small or of the wrong sign. If p, d or f levels of Bi form a band edge, spin–orbit coupling mixes them, which can brighten a weak or forbidden transition, though not one that parity forbids, and can shrink the spread between polarisations.", "The onsets share the error of HSE06's gap. In our tests on 56 compounds of Tl, Pb or Bi, HSE06 without spin–orbit coupling missed the measured gap by 0.5 eV on average, and was usually too wide.", "The remaining notes are on the crystal's structure and ground state.", "Without spin–orbit coupling, the gap in r²SCAN+rVV10 of a compound of Pb, Bi or Po can be far wider than the real one, as it is in PbTe and Bi₂Te₃.", "With spin–orbit coupling a gap in r²SCAN+rVV10 is usually too narrow, so it needn't be nearer the real one than the gap without."], "caution": "Some of these results are doubtful; see the notes after them.", "structure": {"cell": {"a": 4.129, "c": 16.234}, "sites": [["Sr", "2d", "1/3", "2/3", 0.1094], ["Bi", "2c", 0, 0, 0.3321], ["S", "1a", 0, 0, 0], ["S", "2d", "1/3", "2/3", 0.4157], ["S", "2d", "1/3", "2/3", 0.7826]], "relaxed_in": "r²SCAN+rVV10", "starting_structure": "a calculated one, made by putting other elements into a structure from the Materials Project or the Crystallography Open Database and relaxing it with the learned potential PET-OMat"}, "values": {"refractive_index_at_long_wavelengths": 2.78, "electronic_permittivity": 7.71, "refractive_index_at_589_nm": 3.12, "refractive_index_at_589_nm_by_polarisation": {"across c": 3.22, "along c": 2.92}, "birefringence_at_long_wavelengths": 0.209, "birefringence_at_589_nm": 0.304, "abbe_number": null, "onset_of_direct_absorption_at_1_per_μm_eV": 2.32, "onset_above_band_gap_eV": 0.53, "onset_of_direct_absorption_at_10_per_μm_eV": 2.85, "direct_absorption_at_589_nm_per_μm": 0.46, "efficiency_of_an_ideal_solar_cell_0.5_μm_thick_by_direct_absorption_percent": 14.9}, "ground_state": {"method": "r²SCAN+rVV10", "program": "dft", "energy_above_hull_meV_per_atom": 57, "magnetic_order": "none"}, "notes_on_the_results": {"notes": ["Every transition is moved up by 0.38 eV, which makes the least direct gap 1.79 eV, as in HSE06. That is also its band gap.", "The transition across r²SCAN+rVV10's least direct gap, at Γ, is weak: its Kane energy 2|p|²/m is 0.08 eV, as a mean over polarisations (0.00 across c and 0.23 along c). The first transition at that point whose mean Kane energy is 1 eV or more lies 1.06 eV higher.", "Direct absorption that is under 1 per μm, but can still matter in a thick piece, begins at the least direct gap of 1.79 eV.", "Some polarisation reaches 1 per μm at 2.19 eV, and at 2.37 eV all of them do, a spread of 0.18 eV. By axis, it is first reached at 2.37 eV across c and 2.19 eV along c.", "Up to 9 eV, the mean ε₂, smoothed, has peaks of 15 at 4.7 eV and 4.4 at 7.6 eV.", "Light of 589 nm lies above the direct gap, so the index there is the real part of a complex one, which we haven't tested and which can change fast with the wavelength. The mean index rises by 0.3580 from 656 to 486 nm, for an Abbe number of 5.9, which doesn't count, since the crystal absorbs at or near those wavelengths.", "Sunlight (AM1.5G) offers 20.0 mA/cm² above the band gap of 1.79 eV, of which a film 500 nm thick on a mirror, with no reflection at its front, absorbs 11.0. With only the radiative loss of a perfect absorber with that gap, a film's efficiency would be 14.9%.", "Spin–orbit coupling, which is left out, narrows the least direct gap by 0.62 eV, and may move the onsets by as much. The absorption at 589 nm could then be much stronger. A solar cell's efficiency could be far from this one."]}, "run_times": {"this_property": ["HSE06 single point with band energies (9 atoms, 98 k-points, bands at 2 k-points): 32 s on 16 vCPUs (Intel Xeon).", "r²SCAN+rVV10 single point with independent-particle optics, 2 runs (9 atoms, 98 k-points): 16 s (1 k-point for the optics, 25 empty bands) and 3.1 min (54 empty bands) on 4 vCPUs (AMD EPYC).", "Together these used 22 vCPU-minutes."]}}